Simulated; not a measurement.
{"formula": "Cu2MnTeO6", "space_group": "R3", "property": "lattice thermal conductivity", "of": {"temperature_K": 300}, "method": {"name": "harmonic phonons by finite displacements in r²SCAN+U", "program": "Our DFT code for the forces and phonopy 4.13 for the interpolation, with our own scripts for the force constants and sums", "known_error": "In our tests of r²SCAN, 11 of 136 crystals with a measured structure had an imaginary mode, and in 7 crystals whose lowest mode was at 20i to 73i cm⁻¹, VASP's lay within 9 cm⁻¹ of it."}, "notes": ["The electrons are smeared by 0.15 eV, which weakens any anomaly that comes from the Fermi surface.", "r²SCAN can invent an imaginary mode in a magnetic metal: in our test it gave a stable ferromagnet (hcp Co) a large one, in two programs.", "The k-points can move a metal's low modes far: in our tests a denser mesh raised one by half in one metal, and made a large imaginary one real in another.", "Wavevectors q are in the reciprocal axes of the conventional cell.", "The values leave out spin–orbit coupling.", "The remaining notes are on the crystal's structure and ground state.", "r²SCAN binds monovalent Cu in oxides too weakly against divalent Cu and the metal, by about 0.1 eV for each Cu atom in our test against measurement. So it makes Cu₂O unstable against CuO and Cu, though the real one is stable.", "r²SCAN+U can choose the wrong magnetic order, or give one to a crystal that really has none."], "caution": "Some of these results are doubtful; see the notes after them.", "structure": {"cell": {"a": 5.177, "c": 14.153}, "sites": [["Cu", "3a", 0, 0, 0], ["Cu", "3a", 0, 0, 0.4853], ["Mn", "3a", 0, 0, 0.2038], ["Te", "3a", 0, 0, 0.6884], ["O", "9b", 0.0146, 0.7141, 0.6005], ["O", "9b", 0.0278, 0.3343, 0.7577]], "relaxed_in": "r²SCAN+U (U = 1.7 eV on Mn)", "starting_structure": "a calculated one from the Alexandria database"}, "values": {"conductivity_W_per_m_K": null}, "ground_state": {"method": "r²SCAN+U", "program": "our DFT code", "energy_above_hull_meV_per_atom": 69, "magnetic_order": "ferrimagnetic"}, "notes_on_the_results": {"notes": ["No conductivity was calculated, since the Boltzmann equation needs every phonon to be real.", "The imaginary modes weren't calculated again with more k-points, although too few can make one where the bands are steep.", "There are imaginary modes at 3 of the 4 wavevectors that were calculated. The lowest calculated mode is 194i cm⁻¹ at q = (0, 1/2, 1). It has 89% of its kinetic energy on O. O moves furthest. So the crystal, as calculated, would distort at 0 K, unless zero-point motion prevents it. Heat can make such a structure stable, which harmonic phonons can't show.", "The remaining notes are on the crystal's structure and ground state.", "The Cu ions lie on a symmetry axis and, by a rough count from the net moment, may have their d level partly filled, and no run started from a Jahn–Teller distortion that alternates from ion to ion. So r²SCAN+U could have missed a gap that needs such a distortion, or an order of the orbitals or charges.", "The crystal comes out as a metal with its U, which suits insulators: a U favours moments, and an order of charges or orbitals that would open a gap can be missed."]}, "run_times": {"this_property": ["Our DFT code, r²SCAN+U single point, 93 runs (spin-polarised): from 25 s (10 atoms, 648 k-points) to 1.8 min (20 atoms, 324 k-points) on 16 vCPUs (AMD EPYC), summing to 94 min.", "phonopy, phonon spectrum and thermal properties from given force constants (10 atoms): 2 s on 4 vCPUs (Intel Xeon).", "phonopy, phonon density of states from given force constants (10 atoms): 2 s on 4 vCPUs (Intel Xeon).", "Together these used 25 vCPU-hours."]}}